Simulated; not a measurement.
{"series": "Core levels after adsorption of compounds of Ti on Ir(111), with a quarter layer of O in fcc hollows (2×2)", "what_changes": "the ligands", "about": "These values are gathered from the members' own records, and the series may have further members that aren't given here. A pair of members is compared in the methods that have both. The methods disagree on it if two put it in opposite orders, each by more than any stated margin, and it's otherwise too close to tell if one is within that margin. Signs are counted likewise. A percentage is null where the mean size is within the margin. Agreement between methods doesn't show that they're right.", "quantities": [{"quantity": "Ti 2p3/2 binding energy from the Fermi level, in eV", "methods_and_checks": ["Plane-wave PAW DFT in VASP 6.6.1, as the difference of total energies with and without a core hole, corrected on a surface for the hole's periodic images. Each functional takes the same structure, which r²SCAN+rVV10 in our DFT code relaxed, mostly from a learned potential's proposal. Each element's binding energies are tied to one measured line, so the functionals' agreement on their size shows little, and it's their changes between members that test them. The runs have a frozen core, and on our test molecules r²SCAN's 2p shifts of Al, Si, P and S were on average 6 to 7% larger than all-electron PySCF's, by up to 0.6 eV, and some metals' were off by as large a share or more. A small shift whose initial- and final-state parts nearly cancel can be off by a larger one. A member with unlike atoms of an element gives the sort that its note names. Unless the quantity names an element, that atom can be of another element from one member to the next, as the one that binds comes first. Outside metals each face has its own zero, its vacuum level, so a change of binding energy between faces includes that of their potentials, and spectra wouldn't show it as it stands. Members can differ in their site and coverage, and their own records have the known errors."], "members": [{"member": "TiF4", "note": "2p3/2 of Ti in TiF4, bonded to 4 F, and to O of the surface; its own record has a doubt; its sort is unchecked against measurements. The runs have no spin, and for such a Ti cases with and without spin compare poorly.", "RPBE": 456.12, "PBEsol": 456.04}, {"member": "TiCl4", "note": "2p3/2 of Ti in TiCl4, bonded to 4 Cl, and to O of the surface; its own record has a doubt; its sort is unchecked against measurements. The runs have no spin, and for such a Ti cases with and without spin compare poorly.", "RPBE": 455.63, "PBEsol": 455.58}, {"member": "TiBr4", "note": "2p3/2 of Ti in TiBr4, bonded to 4 Br, and to O and Ir of the surface; its own record has a doubt; its sort is unchecked against measurements. The runs have no spin, and for such a Ti cases with and without spin compare poorly.", "RPBE": 455.27, "PBEsol": 455.23}, {"member": "TiI4", "note": "The runs have no spin, and for such a Ti cases with and without spin compare poorly.", "RPBE": 454.71, "PBEsol": 454.68}, {"member": "Ti(OMe)4", "note": "2p3/2 of Ti in Ti(OMe)4, bonded to 4 O, and to O of the surface; its own record has a doubt; its sort is unchecked against measurements. The runs have no spin, and for such a Ti cases with and without spin compare poorly.", "RPBE": 455.72, "PBEsol": 455.64}, {"member": "Ti(NMe2)4", "note": "2p3/2 of Ti in Ti(NMe2)4, bonded to 4 N, and to O of the surface; its own record has a doubt; its sort is unchecked against measurements. The runs have no spin, and for such a Ti cases with and without spin compare poorly.", "RPBE": 455.18, "PBEsol": 455.09}]}, {"quantity": "shift of the named atom's line from the free molecule's, in eV", "methods_and_checks": ["Plane-wave PAW DFT in VASP 6.6.1, as the difference of total energies with and without a core hole, corrected on a surface for the hole's periodic images. Each functional takes the same structure, which r²SCAN+rVV10 in our DFT code relaxed, mostly from a learned potential's proposal. Each element's binding energies are tied to one measured line, so the functionals' agreement on their size shows little, and it's their changes between members that test them. The runs have a frozen core, and on our test molecules r²SCAN's 2p shifts of Al, Si, P and S were on average 6 to 7% larger than all-electron PySCF's, by up to 0.6 eV, and some metals' were off by as large a share or more. A small shift whose initial- and final-state parts nearly cancel can be off by a larger one. A member with unlike atoms of an element gives the sort that its note names. Unless the quantity names an element, that atom can be of another element from one member to the next, as the one that binds comes first. Outside metals each face has its own zero, its vacuum level, so a change of binding energy between faces includes that of their potentials, and spectra wouldn't show it as it stands. Members can differ in their site and coverage, and their own records have the known errors."], "members": [{"member": "TiF4", "note": "2p3/2 of Ti in TiF4, bonded to 4 F, and to O of the surface; counted from free TiF4's Ti bonded to 4 F; its own record has a doubt; its sort is unchecked against measurements. The runs have no spin, and for such a Ti cases with and without spin compare poorly.", "RPBE": -5.33, "PBEsol": -5.16}, {"member": "TiCl4", "note": "2p3/2 of Ti in TiCl4, bonded to 4 Cl, and to O of the surface; counted from free TiCl4's Ti bonded to 4 Cl; its own record has a doubt; its sort is unchecked against measurements. The runs have no spin, and for such a Ti cases with and without spin compare poorly.", "RPBE": -3.5, "PBEsol": -3.24}, {"member": "TiBr4", "note": "2p3/2 of Ti in TiBr4, bonded to 4 Br, and to O and Ir of the surface; counted from free TiBr4's Ti bonded to 4 Br; its own record has a doubt; its sort is unchecked against measurements. The runs have no spin, and for such a Ti cases with and without spin compare poorly.", "RPBE": -3.0, "PBEsol": -2.8}, {"member": "TiI4", "note": "The runs have no spin, and for such a Ti cases with and without spin compare poorly.", "RPBE": -2.6, "PBEsol": -2.4}, {"member": "Ti(OMe)4", "note": "2p3/2 of Ti in Ti(OMe)4, bonded to 4 O, and to O of the surface; counted from free Ti(OMe)4's Ti bonded to 4 O; its own record has a doubt; its sort is unchecked against measurements. The runs have no spin, and for such a Ti cases with and without spin compare poorly.", "RPBE": -1.18, "PBEsol": -0.94}, {"member": "Ti(NMe2)4", "note": "2p3/2 of Ti in Ti(NMe2)4, bonded to 4 N, and to O of the surface; counted from free Ti(NMe2)4's Ti bonded to 4 N; its own record has a doubt; its sort is unchecked against measurements. The runs have no spin, and for such a Ti cases with and without spin compare poorly.", "RPBE": 0.26, "PBEsol": 0.52}]}, {"quantity": "shift from the substrate's own line, of a surface atom that the species has changed, in eV", "methods_and_checks": ["Plane-wave PAW DFT in VASP 6.6.1, as the difference of total energies with and without a core hole, corrected on a surface for the hole's periodic images. Each functional takes the same structure, which r²SCAN+rVV10 in our DFT code relaxed, mostly from a learned potential's proposal. Each element's binding energies are tied to one measured line, so the functionals' agreement on their size shows little, and it's their changes between members that test them. The runs have a frozen core, and on our test molecules r²SCAN's 2p shifts of Al, Si, P and S were on average 6 to 7% larger than all-electron PySCF's, by up to 0.6 eV, and some metals' were off by as large a share or more. A small shift whose initial- and final-state parts nearly cancel can be off by a larger one. A member with unlike atoms of an element gives the sort that its note names. Unless the quantity names an element, that atom can be of another element from one member to the next, as the one that binds comes first. Outside metals each face has its own zero, its vacuum level, so a change of binding energy between faces includes that of their potentials, and spectra wouldn't show it as it stands. Members can differ in their site and coverage, and their own records have the known errors."], "members": [{"member": "TiF4", "note": "4f7/2 of surface Ir bonded to 9 Ir, and to F of the species; its own record has a doubt; its sort is unchecked against measurements", "r²SCAN": -0.21, "RPBE": -0.21, "PBEsol": -0.2}, {"member": "TiCl4", "note": "4f7/2 of surface Ir bonded to 9 Ir, and to Cl of the species; its own record has a doubt; its sort is unchecked against measurements", "r²SCAN": -0.32, "RPBE": -0.32, "PBEsol": -0.3}, {"member": "TiBr4", "note": "4f7/2 of surface Ir bonded to 9 Ir, and to Br of the species; its sort is unchecked against measurements", "r²SCAN": -0.38, "RPBE": -0.36, "PBEsol": -0.35}, {"member": "TiI4", "note": "4f7/2 of surface Ir bonded to 9 Ir, and to I of the species; its sort is unchecked against measurements", "r²SCAN": -0.55, "RPBE": -0.53, "PBEsol": -0.51}, {"member": "Ti(OMe)4", "note": "4f7/2 of surface Ir bonded to 9 Ir, and to O of the species; its sort is unchecked against measurements", "r²SCAN": -0.04, "RPBE": -0.05, "PBEsol": -0.04}, {"member": "Ti(NMe2)4", "note": "4f7/2 of surface Ir bonded to 9 Ir, and to N of the species; its own record has a doubt; its sort is unchecked against measurements", "r²SCAN": -0.36, "RPBE": -0.35, "PBEsol": -0.34}], "agreement": {"margin": 0.1, "all methods": {"on_each_member's_sign": {"agree": 5, "disagree": 0, "too_close_to_tell": 1}, "on_each_pair's_order": {"agree": 11, "disagree": 0, "too_close_to_tell": 4}}, "RPBE against r²SCAN": {"on_each_member's_sign": {"agree": 5, "disagree": 0, "too_close_to_tell": 1}, "on_each_pair's_order": {"agree": 12, "disagree": 0, "too_close_to_tell": 3}, "mean_difference": 0.00667, "mean_absolute_difference_as_percent_of_the_mean_size": 3.2, "mean_absolute_difference_in_changes_between_members_as_percent_of_their_mean_size": 7.1}, "PBEsol against r²SCAN": {"on_each_member's_sign": {"agree": 5, "disagree": 0, "too_close_to_tell": 1}, "on_each_pair's_order": {"agree": 11, "disagree": 0, "too_close_to_tell": 4}, "mean_difference": 0.02, "mean_absolute_difference_as_percent_of_the_mean_size": 6.5, "mean_absolute_difference_in_changes_between_members_as_percent_of_their_mean_size": 8.4}}}, {"quantity": "C 1s binding energy from the Fermi level, in eV", "methods_and_checks": ["Plane-wave PAW DFT in VASP 6.6.1, as the difference of total energies with and without a core hole, corrected on a surface for the hole's periodic images. Each functional takes the same structure, which r²SCAN+rVV10 in our DFT code relaxed, mostly from a learned potential's proposal. Each element's binding energies are tied to one measured line, so the functionals' agreement on their size shows little, and it's their changes between members that test them. The runs have a frozen core, and on our test molecules r²SCAN's 2p shifts of Al, Si, P and S were on average 6 to 7% larger than all-electron PySCF's, by up to 0.6 eV, and some metals' were off by as large a share or more. A small shift whose initial- and final-state parts nearly cancel can be off by a larger one. A member with unlike atoms of an element gives the sort that its note names. Unless the quantity names an element, that atom can be of another element from one member to the next, as the one that binds comes first. Outside metals each face has its own zero, its vacuum level, so a change of binding energy between faces includes that of their potentials, and spectra wouldn't show it as it stands. Members can differ in their site and coverage, and their own records have the known errors."], "members": [{"member": "Ti(OMe)4", "note": "1s of C in Ti(OMe)4, bonded to 3 H and O; its sort is unchecked against measurements", "r²SCAN": 285.29, "RPBE": 285.3, "PBEsol": 285.24}, {"member": "Ti(NMe2)4", "note": "1s of C in Ti(NMe2)4, bonded to 3 H and N; its own record has a doubt; its sort is unchecked against measurements", "r²SCAN": 284.52, "RPBE": 284.59, "PBEsol": 284.54}], "agreement": {"margin": 0.1, "all methods": {"on_each_member's_sign": {"agree": 2, "disagree": 0}, "on_each_pair's_order": {"agree": 1, "disagree": 0}}, "RPBE against r²SCAN": {"on_each_member's_sign": {"agree": 2, "disagree": 0}, "on_each_pair's_order": {"agree": 1, "disagree": 0}, "mean_difference": 0.04, "mean_absolute_difference_as_percent_of_the_mean_size": 0.0, "mean_absolute_difference_in_changes_between_members_as_percent_of_their_mean_size": 7.8}, "PBEsol against r²SCAN": {"on_each_member's_sign": {"agree": 2, "disagree": 0}, "on_each_pair's_order": {"agree": 1, "disagree": 0}, "mean_difference": -0.015, "mean_absolute_difference_as_percent_of_the_mean_size": 0.0, "mean_absolute_difference_in_changes_between_members_as_percent_of_their_mean_size": 9.1}}}]}